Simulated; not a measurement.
{"formula": "C16H14F3N3O3", "space_group": "P-1", "property": "electric field gradients and quadrupole couplings", "method": {"name": "r²SCAN+rVV10", "program": "dft", "known_error": "In our tests on 74 crystals, 83 quadrupole couplings of various elements lay typically 10% from the measured ones, and within 25% four times in five, though small ones can be far off."}, "notes": ["The gradients are for atoms at rest. Vzz is the tensor's principal value of largest size. A coupling is the size of eQVzz/h, for the isotope's tabulated quadrupole moment Q (Stone, IAEA, INDC(NDS)-0833, 2021). A site's number counts its element's sites in the structure's order.", "Our tests had no ²H, and no ¹⁴N in a molecule. Where water or a CH₃, NH₃ or NH₄ group turns, a measured coupling is an average, and can be far smaller.", "The remaining notes are on the crystal's structure and ground state.", "In a crystal of molecules, the gap in r²SCAN+rVV10 was typically 35 to 45% narrower than by G₀W₀ in our tests."], "caution": "Some of these results are doubtful; see the notes after them.", "values": {"sites": {"C1": {"Vzz_1e21_V_per_m2": -2.39, "asymmetry": 0.44}, "C2": {"Vzz_1e21_V_per_m2": 4.12, "asymmetry": 0.2}, "C3": {"Vzz_1e21_V_per_m2": -1.23, "asymmetry": 0.41}, "C4": {"Vzz_1e21_V_per_m2": 2.12, "asymmetry": 0.65}, "C5": {"Vzz_1e21_V_per_m2": 4.26, "asymmetry": 0.2}, "C6": {"Vzz_1e21_V_per_m2": 2.69, "asymmetry": 0.98}, "C7": {"Vzz_1e21_V_per_m2": 1.57, "asymmetry": 0.73}, "C8": {"Vzz_1e21_V_per_m2": -3.08, "asymmetry": 0.13}, "C9": {"Vzz_1e21_V_per_m2": 1.91, "asymmetry": 0.98}, "C10": {"Vzz_1e21_V_per_m2": -4.65, "asymmetry": 0.01}, "C11": {"Vzz_1e21_V_per_m2": 3.0, "asymmetry": 0.18}, "C12": {"Vzz_1e21_V_per_m2": 1.2, "asymmetry": 0.81}, "C13": {"Vzz_1e21_V_per_m2": 2.37, "asymmetry": 0.44}, "C14": {"Vzz_1e21_V_per_m2": 2.61, "asymmetry": 0.05}, "C15": {"Vzz_1e21_V_per_m2": 2.79, "asymmetry": 0.07}, "C16": {"Vzz_1e21_V_per_m2": 3.94, "asymmetry": 0.15}, "H1": {"Vzz_1e21_V_per_m2": 2.7, "asymmetry": 0.05, "isotope": "2H", "quadrupole_coupling_size_MHz": 0.187, "highest_NQR_line_MHz": 0.142}, "H2": {"Vzz_1e21_V_per_m2": 2.78, "asymmetry": 0.07, "isotope": "2H", "quadrupole_coupling_size_MHz": 0.192, "highest_NQR_line_MHz": 0.147}, "H3": {"Vzz_1e21_V_per_m2": 2.72, "asymmetry": 0.06, "isotope": "2H", "quadrupole_coupling_size_MHz": 0.188, "highest_NQR_line_MHz": 0.144}, "H4": {"Vzz_1e21_V_per_m2": 2.9, "asymmetry": 0.21, "isotope": "2H", "quadrupole_coupling_size_MHz": 0.201, "highest_NQR_line_MHz": 0.161}, "H5": {"Vzz_1e21_V_per_m2": 2.79, "asymmetry": 0.06, "isotope": "2H", "quadrupole_coupling_size_MHz": 0.193, "highest_NQR_line_MHz": 0.147}, "H6": {"Vzz_1e21_V_per_m2": 2.81, "asymmetry": 0.06, "isotope": "2H", "quadrupole_coupling_size_MHz": 0.194, "highest_NQR_line_MHz": 0.149}, "H7": {"Vzz_1e21_V_per_m2": 2.73, "asymmetry": 0.02, "isotope": "2H", "quadrupole_coupling_size_MHz": 0.189, "highest_NQR_line_MHz": 0.143}, "H8": {"Vzz_1e21_V_per_m2": 2.9, "asymmetry": 0.07, "isotope": "2H", "quadrupole_coupling_size_MHz": 0.2, "highest_NQR_line_MHz": 0.153}, "H9": {"Vzz_1e21_V_per_m2": 2.74, "asymmetry": 0.03, "isotope": "2H", "quadrupole_coupling_size_MHz": 0.189, "highest_NQR_line_MHz": 0.143}, "H10": {"Vzz_1e21_V_per_m2": 2.77, "asymmetry": 0.07, "isotope": "2H", "quadrupole_coupling_size_MHz": 0.192, "highest_NQR_line_MHz": 0.147}, "H11": {"Vzz_1e21_V_per_m2": 2.92, "asymmetry": 0.06, "isotope": "2H", "quadrupole_coupling_size_MHz": 0.202, "highest_NQR_line_MHz": 0.154}, "H12": {"Vzz_1e21_V_per_m2": 2.82, "asymmetry": 0.06, "isotope": "2H", "quadrupole_coupling_size_MHz": 0.195, "highest_NQR_line_MHz": 0.149}, "H13": {"Vzz_1e21_V_per_m2": 2.82, "asymmetry": 0.07, "isotope": "2H", "quadrupole_coupling_size_MHz": 0.195, "highest_NQR_line_MHz": 0.15}, "H14": {"Vzz_1e21_V_per_m2": 2.87, "asymmetry": 0.07, "isotope": "2H", "quadrupole_coupling_size_MHz": 0.198, "highest_NQR_line_MHz": 0.152}, "O1": {"Vzz_1e21_V_per_m2": 16.6, "asymmetry": 0.94, "isotope": "17O", "quadrupole_coupling_size_MHz": 10.3, "highest_NQR_line_MHz": 2.74}, "O2": {"Vzz_1e21_V_per_m2": -13.1, "asymmetry": 0.62, "isotope": "17O", "quadrupole_coupling_size_MHz": 8.08, "highest_NQR_line_MHz": 2.28}, "O3": {"Vzz_1e21_V_per_m2": -13.8, "asymmetry": 0.44, "isotope": "17O", "quadrupole_coupling_size_MHz": 8.57, "highest_NQR_line_MHz": 2.48}, "N1": {"Vzz_1e21_V_per_m2": -8.8, "asymmetry": 0.12, "Vzz_axis": "at 85° to its shortest bond (to C)", "isotope": "14N", "quadrupole_coupling_size_MHz": 4.35, "highest_NQR_line_MHz": 3.39}, "N2": {"Vzz_1e21_V_per_m2": -8.61, "asymmetry": 0.15, "Vzz_axis": "at 81° to its shortest bond (to C)", "isotope": "14N", "quadrupole_coupling_size_MHz": 4.25, "highest_NQR_line_MHz": 3.34}, "N3": {"Vzz_1e21_V_per_m2": -7.38, "asymmetry": 0.13, "Vzz_axis": "at 87° to its shortest bond (to C)", "isotope": "14N", "quadrupole_coupling_size_MHz": 3.65, "highest_NQR_line_MHz": 2.85}, "F1": {"Vzz_1e21_V_per_m2": 26.9, "asymmetry": 0.02}, "F2": {"Vzz_1e21_V_per_m2": 26.9, "asymmetry": 0.01}, "F3": {"Vzz_1e21_V_per_m2": 26.9, "asymmetry": 0.02}}}, "structure": {"cell": {"a": 7.174, "b": 8.481, "c": 11.261, "alpha": 90.77, "beta": 103.76, "gamma": 93.97}, "sites": [["C", "2i", 0.0077, 0.4329, 0.2397], ["C", "2i", 0.0239, 0.3188, 0.8784], ["C", "2i", 0.0247, 0.7312, 0.7644], ["C", "2i", 0.106, 0.1636, 0.32], ["C", "2i", 0.1493, 0.6767, 0.38], ["C", "2i", 0.1851, 0.8047, 0.851], ["C", "2i", 0.2012, 0.2533, 0.4369], ["C", "2i", 0.209, 0.4165, 0.438], ["C", "2i", 0.2348, 0.5533, 0.9511], ["C", "2i", 0.263, 0.1149, 0.2557], ["C", "2i", 0.2784, 0.1801, 0.5457], ["C", "2i", 0.2698, 0.6802, 0.5131], ["C", "2i", 0.2883, 0.5094, 0.5428], ["C", "2i", 0.3624, 0.271, 0.6509], ["C", "2i", 0.3682, 0.4364, 0.6505], ["C", "2i", 0.4563, 0.7847, 0.0247], ["H", "2i", 0.0056, 0.7142, 0.3745], ["H", "2i", 0.0786, 0.2323, 0.8256], ["H", "2i", 0.081, 0.2988, 0.9749], ["H", "2i", 0.0968, 0.9997, 0.726], ["H", "2i", 0.1323, 0.6926, 0.1434], ["H", "2i", 0.2195, 0.7519, 0.3241], ["H", "2i", 0.1994, 0.7426, 0.5738], ["H", "2i", 0.2698, 0.0524, 0.5475], ["H", "2i", 0.4109, 0.7419, 0.5206], ["H", "2i", 0.4082, 0.8711, 0.0811], ["H", "2i", 0.4234, 0.2117, 0.7341], ["H", "2i", 0.4349, 0.5054, 0.7335], ["H", "2i", 0.4469, 0.1538, 0.023], ["H", "2i", 0.4713, 0.3067, 0.9203], ["O", "2i", 0.0113, 0.0228, 0.3469], ["O", "2i", 0.2389, 0.9481, 0.8545], ["O", "2i", 0.3061, 0.4811, 0.0418], ["N", "2i", 0.0895, 0.4814, 0.8562], ["N", "2i", 0.1339, 0.5074, 0.3371], ["N", "2i", 0.2921, 0.7082, 0.9357], ["F", "2i", 0.1849, 0.0373, 0.1481], ["F", "2i", 0.372, 0.2406, 0.2324], ["F", "2i", 0.3829, 0.018, 0.3246]], "relaxed_in": "r²SCAN+rVV10", "starting_structure": "a measured one from the Crystallography Open Database"}, "ground_state": {"method": "r²SCAN+rVV10", "program": "dft", "energy_above_hull_meV_per_atom": 257, "magnetic_order": "none"}, "notes_on_the_results": {"notes": ["By Löwdin's projections, N1's p orbital along the axis of Vzz holds 1.57 electrons, and the two across it 1.18 each on average; N2's p orbital along the axis of Vzz holds 1.56 electrons, and the two across it 1.18 each on average; N3's p orbital along the axis of Vzz holds 1.54 electrons, and the two across it 1.19 each on average. These counts move charge from anions to cations, so they compare only between sites with like neighbours, and to about 0.03 electron. In our tests such counts followed large changes of a gradient, but not always those of about 10%.", "Where the asymmetry is near 1, Vzz's sign and axis say little.", "The remaining notes are on the crystal's structure and ground state.", "Its volume ends 6% smaller than in the measured structure from which it began. The calculation leaves out thermal and zero-point expansion."]}, "run_times": {"this_property": ["r²SCAN+rVV10 single point with electric field gradients (78 atoms, 72 k-points): 53 s on 16 vCPUs (Intel Xeon).", "r²SCAN+rVV10 single point (78 atoms, 72 k-points): 53 s on 16 vCPUs (AMD EPYC).", "Together these used 28 vCPU-minutes."]}}